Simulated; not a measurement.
{"fragment": "CH2C(CH)CH", "formula": "C4H4", "face": "hexagonal MoSi₂(10-11)", "about": "Part of a network of reactions for the thermal atomic layer deposition of MoSi2 on itself. The slab was cut from the crystal at rev-vdW-DF2's lattice (a = 4.612, c = 6.600 Å), and is 6.8 Å thick, with its lowest 45% of atoms held and Si outermost. In rev-vdW-DF2 it had the lowest surface energy, by only 0.7%, of 24 endings of 6 low-index faces that aren't polar, each in its smallest cell, at chemical potentials midway between those of the film's equilibria with its two neighbouring solids. In rev-vdW-DF2's tests of this slab with Cl, CO and an adatom, a finer k-mesh than the energies' moved an energy of adsorption by up to 0.02 eV (1.5%), a wider cell (where the site was the same) by 0.02 eV (1.3%), and more held layers by 0.03 eV (2.0%), where the percentages are of those energies' mean size. The solid MoSi2 of a cycle's reactions is the usual form, against which this one's static energy is +0.028 eV an atom in rev-vdW-DF2. The film is taken to be this form of the crystal, though it may grow in another, or be amorphous.", "method": "Plane-wave PAW DFT. rev-vdW-DF2 made the structures and vibrations, from starts that learned potentials proposed, and r²SCAN+rVV10, optB88-vdW and RPBE are single points on those structures. optB88-vdW is close kin to rev-vdW-DF2, so their agreement shows little, and RPBE has no dispersion, so it binds large fragments too weakly. A star marks what is adsorbed. Each fragment is alone in its cell on a clean face, where a film that grows is crowded and rough. Energies are electronic, with no zero-point energy unless they say so. The slab is Mo18Si42, with its lowest 27 atoms held, in a cell of 1.07 nm² by 22.5 Å, with a dipole correction. Its k-mesh is 2×2 shifted for structures and 3×3 for energies, which are extrapolated from a Gaussian smearing of 0.2 eV. Each energy had a search for lower electronic states. rev-vdW-DF2's also tested for a magnet, and the other methods have spin only where it found one. Free molecules and solids were relaxed in rev-vdW-DF2 too, in cells and meshes of their own, and each method has one cutoff for them and the slab. Atoms count as bonded within 1.22 times the sum of their covalent radii plus 0.1 Å, and hollows of different stacking aren't told apart. Wavenumbers are with the slab held still, so by the reduced mass the stretch of a bond to one of its atoms is too low, by up to about half where that atom is much the lighter.", "search": "The learned potential PET-MAD relaxed 112 starts, which were made by docking it at random sites. It then tried 64 changes to the lowest. Another learned potential relaxed 144 more starts. DFT relaxed 3 of the proposed structures.", "known_errors": ["Against 9 binding energies of H, O and small molecules on Ru, Rh and Ir, derived from measurements, the mean absolute error was 0.33 eV (29% of the mean size) in rev-vdW-DF2, 0.49 (43%) in r²SCAN+rVV10, 0.33 (29%) in optB88-vdW and 0.29 (25%) in RPBE. In rev-vdW-DF2, all of them were too strong. RPBE's error is mostly that of NH₃ and two alkanes, which it binds too weakly or not at all. In rev-vdW-DF2, 7 differences between them of over 0.2 eV (0.61 on average) were 25% off, and 100% had the right sign. So rev-vdW-DF2 missed our pass mark (0.2 eV and 25%, with differences under 50% off and 85% right in sign). Trends between faces are barely tested. No measured case had a halogen, a precursor or a large ligand, or was on Mo or a compound.", "A random 75 early fragments were searched again, about three times as hard and from another seed. In rev-vdW-DF2 that found a state over 0.1 eV lower (3% of a mean formation energy) in 6 of them, by at most 0.8 eV. The larger ones among them had had about 50 to 65 starts on PET-MAD, where later ones have 112."], "first_starts_that_became_something_else_on_PET-MAD": {"cyclo[C(CH2)CHCH]*": 7, "cyclo[C(CH)CH2CH]*": 4, "CH2CHCCH*": 1, "CH2CCHCH*": 1}, "formation_energy_eV": {"reaction": "4 CH4(g) → CH2C(CH)CH* + 6 H2(g)", "rev-vdW-DF2": 3.36, "r²SCAN+rVV10": 3.8, "optB88-vdW": 3.38, "RPBE": 4.94, "range": "1.58 eV, 41% of their mean size (0.44 eV without RPBE)", "signs": "agree"}, "in_rev-vdW-DF2": {"bonded": "C to 1 Mo and 1 Si (×2); C to 1 Si", "bonds_to_the_slab_Å": {"C1–Si(s)": [1.87], "C1–Mo(s)": [2.34], "C4–Si(s)": [1.88], "C4–Mo(s)": [2.38], "C6–Si(s)": [1.97]}, "own_bonds_Å": {"C1–H2": 1.1, "C1–C3": 1.47, "C3–C4": 1.41, "C4–H5": 1.09, "C3–C6": 1.52, "C6–H7": 1.1, "C6–H8": 1.1}, "bader_charge_e": -2.29, "bader_charges_e": {"C1": -0.92, "H2": 0.03, "C3": -0.05, "C4": -0.87, "H5": 0.05, "C6": -0.57, "H7": 0.02, "H8": 0.03}, "work_function_eV": {"clean": 5.07, "with_it": 4.67}, "d_band_centre_of_the_bonded_atoms_when_clean_eV": -0.19, "largest_move_of_a_slab_atom_Å": 0.46, "poses_and_their_eV_above_it_on_the_structures_mesh": [["C to 1 Mo and 1 Si (×2); C to 1 Si", 0.0], ["C to 1 Mo and 1 Si (×2); C to 1 Mo; C to 1 Si", 0.22], ["C to 1 Mo and 1 Si; C to 2 Si; C to 1 Si", 0.43]], "structure_Å": "C1 0.00 0.00 0.48; H2 0.67 -0.56 1.14; C3 -0.12 1.41 0.88; C4 -1.31 2.17 0.81; H5 -1.33 3.06 1.44; C6 1.15 2.06 1.41; H7 1.74 1.38 2.05; H8 0.95 3.00 1.94; Mo(s) 0.96 0.19 -1.65; Si(s) -1.28 -1.00 -0.45; Mo(s) -0.51 3.06 -1.24; Si(s) -2.94 1.56 0.12; Si(s) 1.94 2.35 -0.37"}, "run_times": ["a search for a fragment's poses with the learned potential PET-MAD (68 atoms): 325 s on 16 vCPUs (AMD EPYC).", "relaxations with a learned potential, and not DFT (68 atoms): 19 s on one shared H100.", "rev-vdW-DF2 relaxation of a slab, 4 runs (60 to 68 atoms): 35 to 60 s each on 16 vCPUs (AMD EPYC, Intel Xeon).", "rev-vdW-DF2 single point on a slab, with a search for lower electronic states, 3 runs (60 to 68 atoms): 17 to 202 s each on 16 vCPUs (AMD EPYC, Intel Xeon).", "r²SCAN+rVV10 single point on a slab, with a search for lower electronic states, 2 runs (60 to 68 atoms): 61 to 92 s each on 16 vCPUs (AMD EPYC).", "optB88-vdW single point on a slab, with a search for lower electronic states, 2 runs (60 to 68 atoms): 81 to 101 s each on 16 vCPUs (Intel Xeon).", "RPBE single point on a slab, with a search for lower electronic states, 2 runs (60 to 68 atoms): 24 to 34 s each on 16 vCPUs (Intel Xeon).", "rev-vdW-DF2 force constants of an adsorbate by finite differences in the DFT code, 2 runs (68 atoms): 182 to 379 s each on 16 vCPUs (AMD EPYC, Intel Xeon)."]}